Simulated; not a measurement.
{"formula": "Ag2CrF5", "space_group": "Immm", "property": "band gap and magnetic moments under pressure", "method": {"name": "r²SCAN+U (U = 1 eV on Cr), from cells of slightly less and more volume with the shape and atoms relaxed, at 0 K", "program": "dft", "known_error": "In our tests of r²SCAN on nine mostly stiff crystals without moments, the gap's dE/d ln V was on average 1.0 eV from the measured one and its dE/dP 7 meV per GPa, though a soft crystal's error per GPa can be many times that, and those tests say nothing of a magnet's slopes."}, "notes": ["The remaining notes are on the crystal's structure and ground state.", "In our tests on five chlorides and bromides, the gap in r²SCAN with a U was up to 1.5 eV too narrow. We have tested no fluoride, whose gap may be several eV too narrow.", "r²SCAN+U can choose the wrong magnetic order, or give one to a crystal that really has none."], "caution": "Some of these results are doubtful; see the notes after them.", "values": {"gap_slope_with_pressure_meV_per_GPa": -7.9, "gap_slope_with_log_volume_eV": 0.5, "least_direct_gap_slope_with_log_volume_eV": 0.5, "log_moment_slope_with_log_volume": 0.03, "hydrostatic_bulk_modulus_GPa": 62.7}, "structure": {"cell": {"a": 3.854, "b": 5.616, "c": 10.031}, "sites": [["Ag", "4i", 0, 0, 0.3532], ["Cr", "2a", 0, 0, 0], ["F", "2b", 0, 0.5, 0.5], ["F", "8l", 0, 0.2393, 0.1342]], "relaxed_in": "r²SCAN+U (U = 1 eV on Cr)", "starting_structure": "a calculated one from the Alexandria database"}, "ground_state": {"method": "r²SCAN+U", "program": "dft", "energy_above_hull_meV_per_atom": 0, "band_gap_eV": 1.9, "magnetic_order": "antiferromagnetic"}, "notes_on_the_results": {"notes": ["With 2% less and more volume (steps of 0.02 in ln V), and the shape and atoms relaxed, in the same magnetic order, the pressure changes by +1.34 and −1.17 GPa, which is a bulk modulus of 62.7 GPa. Each 1% of volume changes a by 0.08%, b by 0.33% and c by 0.59%.", "The r²SCAN+U gap changes by −9 meV when squeezed and by +11 meV when stretched, so dE/d ln V is 0.50 eV and dE/dP is −7.9 meV per GPa.", "The gap stays direct, so the least direct gap has nearly the same slope.", "The integral of the spin density's size, which is 0.39 μB per atom, changes by −0.05% when squeezed and by +0.05% when stretched, so d ln m/d ln V is 0.03.", "A slope of under 1 eV in the volume is within the method's error, so even its sign is unsure.", "The remaining notes are on the crystal's structure and ground state.", "The crystal's relaxation began in space group C2/c with 16 atoms in the primitive cell, and ended within 0.03 Å of the higher symmetry of space group Immm."]}, "run_times": {"this_property": ["r²SCAN+U relaxation in a fixed cell, 7 runs (16 atoms, 200 k-points, spin-polarised): from 30 s (1 step) to 62 s (3 steps) on 16 vCPUs (AMD EPYC), summing to 5.7 min.", "r²SCAN+U single point with band energies, 3 runs (16 atoms, 200 k-points, spin-polarised): from 28 s (bands at 98 k-points) to 34 s (bands at 88 k-points) on 16 vCPUs (AMD EPYC), summing to 91 s.", "Together these used 1.9 vCPU-hours."]}}